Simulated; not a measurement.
{"formula": "VCoIr", "space_group": "P6_3/mmc", "property": "magnetocrystalline anisotropy and orbital moments", "method": {"name": "r²SCAN with spin–orbit coupling, in the projected form, by second variation, summed by tetrahedra", "program": "dft", "known_error": "On 20 ferromagnetic metals in our tests, given their measured structures and orders, it had the measured easy direction for 16 and the anisotropy constant within a factor of two for 10, but another order can reverse its sign. r²SCAN has no unique form for spins that can tilt. On 60 random magnets with small cells, in the DFT code but with smearing, older PAW data and coarser k-meshes, the spin–orbit part in its multicollinear form, which we trust less, differed from the projected form's by a median of 21%, and had the other sign for 6. In the projected form, second variation came within 10% of self-consistent runs for 56 of the 58 of those that had both."}, "notes": ["In the calculated order, spins are opposed in all of the Co–V pairs at 2.35 Å and in none at 2.62 Å. The real crystal's pattern can be another.", "With so heavy an element, second variation can be a third off a self-consistent result.", "The anisotropy is for 0 K, and includes the dipolar energy. We haven't tested the orbital moments against measurements.", "The remaining notes are on the crystal's structure and ground state.", "r²SCAN puts the magnetic metals Cr, Fe and Co too low in energy beside many of their compounds, so one that has been made can seem unstable, most of all where that element is among its competing phases.", "r²SCAN can give a metal moments that are too large, or that the real one lacks, and can choose the wrong order."], "structure": {"cell": {"a": 4.064, "c": 5.248}, "sites": [["V", "2c", "1/3", "2/3", 0.25], ["Co", "2d", "1/3", "2/3", 0.75], ["Ir", "2a", 0, 0, 0]], "relaxed_in": "r²SCAN", "starting_structure": "a calculated one from the Alexandria database"}, "values": {"anisotropy_constant_MJ_per_m3": 16.6, "anisotropy_energy_meV_per_magnetic_atom": 1.9, "easy_axis": "c", "direction_is_clear_of_the_k_point_error": true, "orbital_moments_μB": {"spins along c": {"V": 0.014, "Co": 0.014}, "spins along a": {"V": 0.002, "Co": 0.043}}}, "ground_state": {"method": "r²SCAN", "program": "dft", "energy_above_hull_meV_per_atom": 47, "magnetic_order": "antiferromagnetic"}, "notes_on_the_results": {"notes": ["Spin–orbit coupling is added to the collinear state by second variation. In r²SCAN the spin moments within atomic spheres are V ±0.62, Co ±1.29 μB. The magnetic atoms are taken to be those of V and Co.", "The easy axis is c. Spins at right angles to it, along a, cost 1.94 meV per magnetic atom more, so K = 16.56 MJ/m³, to within about 0.62 from the k-points and how they are summed.", "In meV per magnetic atom, the energy along a less that along c is made of +1.78 from spin–orbit coupling in second variation with smearing, +0.14 from removing the smearing and +0.01 from the dipolar fields between the atoms (without a sample's shape). Half the change in each element's spin–orbit energy is V +0.05, Co −0.16, Ir +1.71. That splits what two elements cause together equally between them, and would add up to the first part if second order were exact.", "Orbital moments are means over a site's atoms, projected on orthogonalised (Löwdin) atomic orbitals, in second variation, and positive where parallel to the atom's spin.", "The dipolar part is summed over the spin density of the run without spin–orbit coupling. It leaves out each atom's field on itself, taking an atom to be all the points that lie nearest to it.", "In its projected form, r²SCAN sees the spin density only along the direction that is being tested, so a tilt of the spins away from that direction has no exchange field.", "The finest k-mesh has 4,536 points. The directions' energies are summed on it by tetrahedra, which have no smearing but converge more slowly with the k-mesh. The density, the spin and orbital moments and the elements' shares have a Gaussian smearing of 0.1 eV. The PAW data and the cutoff, of 627 eV, are the defaults of the DFT code."]}, "run_times": {"this_property": ["r²SCAN single point (6 atoms, 567 k-points, spin-polarised): 14 s on 4 vCPUs (Intel Xeon).", "NumPy and SciPy, dipolar sum over the spin density: 2 s on 4 vCPUs (Intel Xeon).", "r²SCAN single point with force-theorem magnetic anisotropy, continued from the converged state (6 atoms, 567 k-points, 4,536-point k-mesh for the non-self-consistent bands, spin-polarised): 2.0 min on 4 vCPUs (Intel Xeon).", "Together these used 8.9 vCPU-minutes."]}}